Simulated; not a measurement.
{"formula": "LuScO3", "space_group": "P6_3cm", "property": "effective masses", "method": {"name": "r²SCAN without spin–orbit coupling or phonons, as the bare bands' conductivity masses, averaged over each edge's carriers at 300 K", "program": "The DFT code and BoltzTraP2 26.3.1", "known_error": "We have no test on bands as narrow as its holes', whose masses depend strongly on the functional, and whose real carriers often hop as small polarons, while in our tests the electrons' masses of 12 semiconductors were 8% off HSE06's."}, "notes": ["A carrier's mass is the harmonic mean over directions.", "The distance to the next band is the least at one k-point, among the states within 0.1 eV of the edge.", "r²SCAN puts lutetium's filled 4f level too high, so it may form the valence top here or mix into it, where a real crystal's doesn't.", "Values are capped at 50 mₑ. A heavier mass is only rough, and the interpolation's noise can make it far too light.", "The remaining notes are on the crystal's structure and ground state.", "The gap in r²SCAN is typically 20 to 30% too narrow, by our tests."], "structure": {"cell": {"a": 6.082, "c": 12.086}, "sites": [["Lu", "2a", 0, 0, 0], ["Lu", "4b", "1/3", "2/3", 0.0393], ["Sc", "6c", 0.3336, 0, 0.2729], ["O", "2a", 0, 0, 0.3013], ["O", "4b", "1/3", "2/3", 0.2504], ["O", "6c", 0.3055, 0, 0.1037], ["O", "6c", 0.3623, 0, 0.4405]], "relaxed_in": "r²SCAN", "starting_structure": "a calculated one from the Materials Project"}, "values": {"electron_mass_mₑ": 0.98, "electron_masses_by_direction_mₑ": {"in the ab plane": 0.66, "along c": "over 50"}, "electron_density_of_states_mass_mₑ": 4.1, "effective_density_of_conduction_states_at_300_K_per_cm3": 2.1e+20, "conduction_bottom_at": "Γ", "distance_to_the_next_conduction_band_eV": 0.0, "hole_mass_mₑ": 3.9, "hole_masses_by_direction_mₑ": {"in the ab plane": 5.8, "along c": 2.3}, "hole_density_of_states_mass_mₑ": 4.2, "effective_density_of_valence_states_at_300_K_per_cm3": 2.2e+20, "valence_top_at": "Γ", "distance_to_the_next_valence_band_eV": 0.03}, "ground_state": {"method": "r²SCAN", "program": "dft", "energy_above_hull_meV_per_atom": 45, "magnetic_order": "none"}, "notes_on_the_results": {"notes": ["Electrons, whose edge lies at Γ: 0.66 mₑ in the ab plane and 380 along c, with a harmonic mean of 0.98. Their density-of-states mass, with all bands and valleys, is 4.07 mₑ. Two bands meet at the edge, to within 5 meV."]}, "run_times": {"this_property": ["r²SCAN single point with band energies, 3 runs (30 atoms, 32 k-points): from 58 s (bands at 24 k-points) to 2.5 min (bands at 99 k-points) on 4 vCPUs, summing to 5.3 min.", "r²SCAN single point with band energies, 2 runs (30 atoms, 32 k-points, bands at 320 k-points): 6 s each on one H100 GPU.", "BoltzTraP2, band interpolation and Boltzmann transport (30 atoms, 13 bands, 206 irreducible k-points): 6 s on 4 vCPUs (Intel Xeon).", "Together these used 21 vCPU-minutes and 12 s of an H100."]}}